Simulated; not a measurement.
{"formula": "K3B6O10Cl", "space_group": "R3m", "property": "the gap and the moments in a hybrid functional", "method": {"name": "a hybrid functional, starting from the crystal as relaxed in r²SCAN", "program": "dft", "settings": {"hybrid": "r2SCAN0"}, "run_in": "r²SCAN0", "as_run": ["The DFT code calculated the crystal as relaxed in r²SCAN, with no atom moved, in r²SCAN0, which has 25% exact exchange at every range, with the rest of exchange and correlation from r²SCAN."], "in_general": "Bands and any moments are made self-consistent in the hybrid from the ground state's magnetic order, with atoms held and without spin–orbit coupling. The less a crystal screens, the more exact exchange it needs. In our tests against 125 nonmagnetic solids' measured gaps, HSE06 was mostly nearer where PBE0 gave under 5 eV, which averaged 0.5 too wide. PBE0 was nearer above. Beyond 6.5 eV both fell short. The DFT code gives the levels and the moments, and our own scripts find the band edges among them."}, "notes": ["The DFT code calculated the crystal as relaxed in r²SCAN, with no atom moved, in r²SCAN0, which has 25% exact exchange at every range, with the rest of exchange and correlation from r²SCAN."], "structure": {"cell": {"a": 10.073, "c": 8.86}, "sites": [["K", "9b", 0.1538, 0.8462, 0], ["B", "9b", 0.1506, 0.8494, 0.5538], ["B", "9b", 0.246, 0.754, 0.3354], ["O", "3a", 0, 0, 0.6601], ["O", "9b", 0.2228, 0.7772, 0.4925], ["O", "18c", 0.0994, 0.4319, 0.257], ["Cl", "3a", 0, 0, 0.2098]], "relaxed_in": "r²SCAN", "starting_structure": "a measured one from the Crystallography Open Database"}, "values": {"band_gap_by_r²SCAN0_in_eV": 7.99}, "notes_on_the_results": {"notes": ["Band gap (r²SCAN0): 7.99 eV, direct, at Γ. r²SCAN's own gap is 6.11 eV, and direct."]}, "run_times": {"this_calculation": ["r²SCAN0 single point with band energies (20 atoms, 3×3×3 k-mesh, bands at 3 k-points): 25 s on 16 vCPUs (AMD EPYC)."]}}